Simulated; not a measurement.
{"formula": "Ti4In3Ga", "space_group": "P4/mmm", "property": "magnetic moments under pressure", "method": {"name": "r²SCAN, from cells of slightly less and more volume with the shape and atoms relaxed, at 0 K", "program": "dft", "known_error": "In our tests of r²SCAN on three strongly magnetic metals, the net moment's fall with pressure was within 12% of the measured one in two of them, but three times too small in YFe₂, and in 29 crystals whose d ln m/d ln V was 1 or more, another meta-GGA found no magnetic order in half, and typically differed by a factor of two in the rest."}, "caution": "The crystal's structure or ground state is in some doubt; see the notes after the results.", "values": {"log_moment_slope_with_log_volume": 2.74, "hydrostatic_bulk_modulus_GPa": 103}, "structure": {"cell": {"a": 2.937, "c": 16.887}, "sites": [["Ti", "2g", 0, 0, 0.13], ["Ti", "2g", 0, 0, 0.3916], ["In", "1c", 0.5, 0.5, 0], ["In", "2h", 0.5, 0.5, 0.2606], ["Ga", "1d", 0.5, 0.5, 0.5]], "relaxed_in": "r²SCAN", "starting_structure": "a calculated one from the Alexandria database"}, "ground_state": {"method": "r²SCAN", "program": "dft", "energy_above_hull_meV_per_atom": 18, "magnetic_order": "antiferromagnetic"}, "notes_on_the_results": {"notes": ["With 2% less and more volume (steps of 0.02 in ln V), and the shape and atoms relaxed, in the same magnetic order, the pressure changes by +2.14 and −1.97 GPa, which is a bulk modulus of 103 GPa. Each 1% of volume changes a by 0.31% and c by 0.38%.", "The integral of the spin density's size, which is 0.29 μB per atom, changes by −5.74% when squeezed and by +5.22% when stretched, so d ln m/d ln V is 2.74.", "The remaining notes are on the crystal's structure and ground state.", "Only some starts reach its moments, and DFT often gives such a metal moments that the real one lacks, so this one's may not be real.", "In its magnetic order, a distortion strains the crystal by up to 0.5%, which is averaged out in the structure that is given."]}, "run_times": {"this_property": ["r²SCAN relaxation in a fixed cell, 8 runs (16 atoms, 288 k-points, spin-polarised): from 29 s (1 step) to 70 s (3 steps) on 16 vCPUs (AMD EPYC), summing to 5.5 min."]}}